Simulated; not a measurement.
{"formula": "CaYS2", "space_group": "P4/mmm", "property": "orbital make-up of the electronic states", "method": {"name": "r²SCAN, with Löwdin's projections of the states", "program": "our DFT code", "known_error": "In our tests on 61 crystals, our DFT code and VASP agreed within 0.05 eV on a centre and 1 point on a share nine times in ten, but another choice of orbitals often changes a share by 10 to 60% of itself, and typically moves a centre by 0.1 eV, or by 0.3 for an early metal's d and 0.7 for a metal's p."}, "notes": ["Our DFT code projects the states on free atoms' orbitals, made orthogonal by Löwdin's method, and our own script averages over energy, so counts and shares are approximate.", "A shell's centre is the mean energy of the middle 80% of its filled states, over all its element's atoms, and its marks are the means around their 10% and 90% points. Its count includes its share of the bonds, so a formally empty shell has one too.", "Energies are from the Fermi level, and states are counted down to −17 eV. A shell may have gaps between its marks, so its centre is a mean and needn't be a level. Weight in a distant band can pull a mark far out, and the centre too.", "Densities of states are of both spins, and are converged to about 5%, except beside narrow peaks and in dips. Those at the Fermi level are averaged over about 0.1 eV, so beside a steep edge they take in its tail.", "The rest of the states lies in shells that aren't named, such as most elements' outer s, or in no orbital, as between the atoms. Most metals' empty p shells aren't projected on, so their neighbours' counts and shares take in part of that weight.", "The empty d shell of Ca is projected on for the shares, and not for the counts.", "The d shells of Ca and Y are wide enough to take in part of the neighbours' states, so their weight in the filled states and at the Fermi level can be too high."], "structure": {"cell": {"a": 3.948, "c": 5.588}, "sites": [["Ca", "1a", 0, 0, 0], ["Y", "1d", 0.5, 0.5, 0.5], ["S", "1b", 0, 0, 0.5], ["S", "1c", 0.5, 0.5, 0]], "relaxed_in": "r²SCAN", "starting_structure": "a calculated one, made by putting other elements into a structure from the Materials Project or the Crystallography Open Database and relaxing it with the learned potential PET-OMat"}, "values": {"filled_shells": {"Y 4d": {"electrons_per_atom": 2.2, "centre_eV": null, "lower_mark_eV": null, "upper_mark_eV": -0.3}, "S 3p": {"electrons_per_atom": 5.0, "centre_eV": -5.12, "lower_mark_eV": -6.2, "upper_mark_eV": -4.3}}, "states_at_the_fermi_level_per_eV_per_atom": 0.28, "mean_states_per_eV_per_atom_in_ranges_from_the_fermi_level": {"−1.5 to 0 eV": 0.16, "−0.3 to 0 eV": 0.25, "0 to 0.3 eV": 0.3, "0 to 1.5 eV": 0.5}, "shares_at_the_fermi_level_percent": {"Y 4d": 63, "Ca 3d": 20, "S 3p": 9, "the rest": 7}, "states_at_the_fermi_level_per_eV_per_atom_of_its_element": {"Ca 3d": 0.23, "Y 4d": 0.72, "S 3p": 0.049}}, "ground_state": {"method": "r²SCAN", "program": "our DFT code", "energy_above_hull_meV_per_atom": 20, "magnetic_order": "none"}, "notes_on_the_results": {"notes": ["Part of Y 4d lies far down, among the s bands, which pull its lower mark down to −11.7 eV, and can pull its centre too, which comes out at −4.25 eV, so neither is given as a value.", "Within 1.5 eV of the Fermi level the density of states, per eV and atom and averaged over about 0.1 eV, is highest (0.76) at the upper end of that range. Within 1.5 eV of the Fermi level it is lowest (0.031) at the lower end of that range."]}, "run_times": {"this_property": ["Our DFT code, r²SCAN single point with density of states, 2 runs (4 atoms, 567 k-points, 3,468-point k-mesh for the density of states): 15 s each on 4 vCPUs (AMD EPYC).", "Of these, the runs added for the analysis of the shells (methods run: r²SCAN) used 60 vCPU-seconds.", "Of these, the runs added for the analysis of the Fermi level (methods run: r²SCAN) used 60 vCPU-seconds.", "A calculation may also rest on runs that weren't added for it."]}}